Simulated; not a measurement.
{"material": "amorphous Si₀.₆Ge₀.₄O₂ on monolayer MoS₂", "family": "amorphous insulators on monolayer channels", "design": {"channel": "MoS2", "host": "Si", "guest": "Ge", "share": 0.4, "nitrogen": 0}, "what": "band alignment of amorphous Si₀.₆Ge₀.₄O₂ and monolayer MoS₂, as the mean of 3 stacks", "method": "A stack is periodic, with one perfect trigonal prismatic sheet of 12 formula units between the two faces of a film of the insulator. The film was melted and quenched alone by the learned potential PET-MAD, with every mass set to 25 u, and four hydrogens on each face, which extra anions balance (two H₂O in an oxide). Restraints kept it within 21 Å, the anions apart, and each hydrogen on an anion near its face. That potential, with D3's dispersion, laid the sheet on the film and set the stack's height. Then r²SCAN+rVV10 relaxed its atoms for up to about eight steps at Γ, and r²SCAN at one other k-point lined up the sheet and the film's middle by the potentials at their atoms. The insulator's edges are medians over 6 cells of the glass alone, which PET-MAD quenched and r²SCAN relaxed. They are from PBE0 with 1/ε∞ of exact exchange, in one snapshot of PET-MAD's zero-point and 300 K vibrations. The sheet is cut from the 2H crystal, as r²SCAN+rVV10 relaxes that. Its edges are the free sheet's in HSE06, each moved as spin–orbit coupling moves r²SCAN's. The code is our DFT code, but for the crystal, the spin–orbit shifts and the glass's ε∞, which are VASP's. VASP is version 6.6.1, in our patched build r9 for the channel, and its unpatched build for the permittivity. Stacks and cells of the glass are tested by their structures, with limits of our own, and those that fail are left out of the means. A stack fails if its film flew apart in the melt, if its film is polarised, if it holds a molecule of N₂, or if it partly crystallised. A cell of the glass fails for either of the last two reasons, and also counts as partly crystallised if neighbouring cations' bond-order vectors q₆ overlap by over 0.5 on average. One with a bond between two anions is also run in r²SCAN on 2×2×2 k-points, and fails unless it has a gap of at least 0.5 eV there. Any that fail several tests are counted under only one. The method's own check against measurements was made without these tests. A film counts as polarised if its ions' formal charges, such as −2 for O, add up to a dipole of over 15 e Å, or if its potential varies by over 1 eV with depth. That potential is r²SCAN's at the atoms, less the bulk glass's, averaged over each of six layers 3 Å deep, and without the part that the two surfaces share in the median of this design's films. The optical permittivity is from r²SCAN in VASP.", "check_against_measurements": {"summary": "This method failed its check, against 20 barriers for holes by photoemission on MoS₂ and WS₂ of one or more layers. A change of insulator was 1.31 eV off (root mean square), where 0.5 was allowed and predicting no change gives 1.28. The values were 1.0 eV off, and the worst, one each of TiO₂ and ZnO, 2.5 eV. Three changes of channel on silica were 0.95 eV off, against 0.57. Six conduction edges by internal photoemission were from 0.4 eV too low to 1.4 eV too high. These figures are from before hydrogen was tethered to the anions in the melt. The channel's gap, which the barrier for electrons subtracts, is unchecked, as are the density, the permittivity and the bonds.", "properties": {}}, "caveats": ["A stack has a gap if r²SCAN gives it over 0.3 eV at its one k-point. The others are averaged in, and the mean is unsound if they are the majority.", "By our own rule, a cell is partly crystallised if its cations' strongest Bragg peak is over half a perfect crystal's. Glassy ones have 0.15 to 0.4 of it, and some lie between.", "The hybrid's gaps of these glasses can miss those of real films by about 2 eV either way. Silica's is 9.9 eV against a measured 8.9 (Afanas'ev and Stesmans, 2000).", "The quick quench leaves defects in some films, such as molecules of water, or silicon with under four anions."], "caution": "Some of these results are doubtful; see the notes after them.", "against_photoemission": "This very pair wasn't compared. In the check's SiO₂ on monolayer MoS₂, the insulator's conduction edge over the channel's valence edge is 1.41 eV above one group's measured value. In the check's SiO₂ on multilayer MoS₂, the insulator's conduction edge over the channel's valence edge is 0.97 eV above one group's measured value. This design may miss by another amount.", "percent_of_stacks_with_a_gap": 100.0, "channel_gap_ev": 2.088, "values": {"electron_barrier_ev": 1.994, "hole_barrier_ev": 4.46, "insulator_gap_ev": 8.542, "density_g_cm3": 2.782, "optical_permittivity": 2.26}, "standard_errors_of_sampling": {"electron_barrier_ev": 0.176, "hole_barrier_ev": 0.073, "insulator_gap_ev": 0.174, "density_g_cm3": 0.045, "optical_permittivity": 0.024}, "standard_deviation_between_stacks_ev": 0.039, "with_the_glass_edges_from": {"r2scan": {"electron_barrier_ev": 0.753, "hole_barrier_ev": 2.033}, "hse06": {"electron_barrier_ev": 1.089, "hole_barrier_ev": 2.913}, "dielectric_dependent_pbe0_at_rest": {"electron_barrier_ev": 2.178, "hole_barrier_ev": 4.626}}, "tests_of_the_structures": {"stacks": {"calculated": 16, "passed": 3, "polarised": 13}, "cells_of_the_glass": {"calculated": 6, "passed": 6}}, "estimate_for_four_sheets": {"how": "No such stack was calculated. Four free sheets' edges are placed by the potentials at their outermost sheet's atoms, in the monolayer's line-up. They are from a 6×6 k-mesh, which can widen the gap by about 0.1 eV.", "electron_barrier_ev": 2.002, "hole_barrier_ev": 5.0, "channel_gap_ev": 1.541}, "definitions": "The barrier for holes is the channel's valence edge less the insulator's, and that for electrons is the insulator's conduction edge less the channel's. By our own rule, the glass's valence edge passes over one filled level for every 20 anions, which in oxides usually puts it 0.2 to 0.7 eV under the highest, and with nitrogen can put it further. Its conduction edge passes over up to as many empty levels that are spread over fewer than ten atoms.", "notes_on_the_results": {"caveats": ["The barriers rest on the dipoles of the film's faces, which the potential and the assumed amount of hydrogen set, and the standard errors leave that out. The potential feels no long-range field, and nothing keeps a film unpolarised. So a stack's barriers are for the film's middle, between faces whose own can differ by up to 1 eV in the stacks that count. An insulator that is grown on a sheet may meet it quite differently, and its screening of the sheet's gap isn't included."]}, "run_times": ["r²SCAN and HSE06 on the channel in our DFT code, 2 runs (3 to 12 atoms): 8 to 30 s each on 16 vCPUs (AMD EPYC, Intel Xeon).", "melt, quench and vibrations of the glass with PET-MAD, 6 runs (114 atoms): 1,279 to 2,424 s each on 4 vCPUs (AMD EPYC, Intel Xeon).", "r²SCAN relaxation of the glass in our DFT code, 6 runs (114 atoms): 92 to 279 s each on 16 vCPUs (AMD EPYC, Intel Xeon).", "levels of the glass in our DFT code, once with HSE06 and twice with dielectric-dependent PBE0, 6 runs (114 atoms): 265 to 495 s each on 16 vCPUs (AMD EPYC, Intel Xeon).", "melt and quench of the film with PET-MAD, 16 runs (138 atoms): 881 to 2,428 s each on 4 vCPUs (AMD EPYC, Intel Xeon).", "relaxation of the sheet on the film with PET-MAD and D3, 16 runs (174 atoms): 375 to 649 s each on 4 vCPUs (AMD EPYC, Intel Xeon).", "r²SCAN+rVV10 relaxation of the stack in our DFT code, 16 runs (174 atoms): 62 to 186 s each on 16 vCPUs (AMD EPYC, Intel Xeon)."]}